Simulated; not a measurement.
{"material": "amorphous Ta₅₄Mg₃₇Hf₉ oxide", "family": "amorphous high-κ oxides", "design": {"base": "Ta", "second": "Hf", "second_percent": 9, "third": "Mg", "third_percent": 37, "fourth": null, "fourth_percent": 0, "nitrogen": 0}, "nominal_atomic_percent": {"Hf": 3.1, "Mg": 12.76, "O": 65.52, "Ta": 18.62}, "method": "One cell of this glass, which learned potentials quenched from the melt and DFT then relaxed. One cell's values scatter about the glass's. Springs kept the hot anions from pairing. So fast a quench leaves more disorder than a real glass has, and the composition may really crystallise or unmix. VASP then calculated the cells in r²SCAN+rVV10 at one k-point, without spin. A learned potential proposes how the ions follow a strain or a field, and directions in which it slides are pinned. That can leave one cell's modulus a fifth too high. The moduli are Voigt's averages, an upper bound. Neighbours are counted within 1.32 times the cation's usual distance to its three nearest anions, and their means are over the cations. The mean bond length averages each kind of bond's median. The formation energy is from the elements' crystals and molecules, with no correction. The electrons' responses are plain r²SCAN's. The spectrum is of independent electrons on a finer mesh, with the empty bands raised by HSE06's shift. Tauc's line is fitted where α is 30,000 to 200,000 per cm, and no gap is given where it ends well below the cells' lowest transitions. The index is at 633 nm, from ε∞ in a finite field, with that spectrum's dispersion.", "check_against_measurements": {"summary": "Against measurements on dense films and bulk glasses of oxides and oxynitrides, this method's mean error, and its root-mean-square error in a change, were: density 1% low and 5% (45 cases); Young's modulus 18% low and 21% (29 cases); index 1% high and 3% (34 cases); dielectric constant κ 3% low and 37% (76 cases); Tauc gap 13% low and 23% (31 cases, and 1 with no value). Over amorphous materials of all sorts, they were 1% high and 2% for 50 bond lengths, and 1% high and 13% for 53 coordination numbers. No formation energy or thermal conductivity was compared.", "properties": {"density": {"bar": "met", "least_change_taken_as_resolved": "12%"}, "Young's modulus": {"bar": "missed, with an error in a change of 21% (23% among films), against a bar of 11% and 64% for predicting no change", "least_change_taken_as_resolved": "26%"}, "refractive index": {"bar": "missed, with an error in a change of 4.1% among films, against a bar of 3.5% and 19% for predicting no change", "least_change_taken_as_resolved": "7%"}, "dielectric constant κ": {"bar": "missed, with an error in a change of 37% (45% among films), against a bar of 15% and 90% for predicting no change", "least_change_taken_as_resolved": "57%"}, "Tauc gap": {"bar": "missed, with an error in a change of 23%, against a bar of 9% and 39% for predicting no change", "least_change_taken_as_resolved": "26%"}, "mean bond length": {"bar": "missed, with an error in a change of 2.7% among films, against a bar of 2% and 22% for predicting no change", "least_change_taken_as_resolved": "4%"}, "mean coordination number": {"bar": "missed, with an error in a change of 13% (15% among films), against a bar of 10% and 69% for predicting no change", "least_change_taken_as_resolved": "17%"}}}, "atoms_in_the_cell": {"Hf": 3, "Mg": 12, "O": 63, "Ta": 18}, "density_g_per_cm3": 6.775, "youngs_modulus_gpa": 96.411, "mean_coordination": 5.485, "mean_bond_length_angstrom": 2.006, "formation_energy_ev_per_atom": -3.081, "static_dielectric_constant": 17.064, "refractive_index": 1.976, "tauc_gap_ev": 4.825, "bulk_modulus_gpa": 75.248, "shear_modulus_gpa": 37.472, "electronic_dielectric_constant": 3.768, "hse06_gap_between_levels_at_gamma_ev": 4.64, "failures": [], "structure_from_the_learned_potential": {"cubic_cell_side_angstrom": 10.84, "positions_angstrom": {"Hf": [[3.7, 10.64, 10.154], [6.58, 6.053, 4.966], [4.147, 7.362, 7.13]], "Mg": [[9.075, 6.001, 6.397], [5.213, 4.061, 2.205], [10.316, 9.302, 6.349], [0.49, 9.126, 9.519], [1.933, 8.498, 1.26], [2.791, 1.74, 1.566], [4.107, 10.347, 2.829], [9.106, 3.716, 9.015], [8.152, 1.103, 7.042], [3.954, 4.407, 5.737], [6.113, 0.913, 1.749], [9.291, 4.467, 3.435]], "O": [[1.168, 2.412, 7.663], [5.462, 0.731, 9.539], [10.439, 2.488, 9.743], [9.656, 5.274, 10.615], [5.516, 5.524, 6.749], [2.142, 3.93, 5.134], [2.041, 9.602, 10.531], [1.281, 9.42, 5.364], [7.45, 4.09, 10.125], [2.288, 0.41, 2.971], [6.442, 6.366, 10.285], [7.756, 1.08, 0.383], [4.505, 7.469, 5.157], [6.251, 0.176, 6.935], [3.881, 10.665, 5.622], [9.913, 10.704, 4.78], [7.331, 1.611, 5.209], [5.0, 5.06, 4.043], [2.808, 8.765, 7.467], [8.986, 8.265, 3.897], [5.974, 9.637, 1.973], [2.579, 6.757, 0.104], [1.414, 1.099, 5.448], [2.128, 1.52, 10.56], [7.925, 2.114, 8.622], [5.719, 8.42, 7.792], [0.542, 10.444, 7.903], [10.405, 10.755, 10.396], [4.153, 0.437, 1.096], [4.426, 6.214, 8.913], [7.194, 4.739, 2.03], [2.908, 0.523, 8.316], [10.579, 7.288, 6.618], [0.224, 7.505, 0.783], [6.329, 7.359, 3.379], [1.096, 4.709, 1.297], [8.864, 9.325, 1.51], [6.603, 9.658, 4.774], [3.512, 8.476, 2.527], [5.183, 1.078, 3.521], [2.631, 5.986, 6.792], [7.86, 0.242, 2.938], [0.644, 8.977, 2.789], [8.646, 2.77, 2.879], [10.637, 5.951, 3.228], [0.527, 7.228, 9.077], [1.219, 4.896, 9.105], [5.682, 2.686, 0.809], [5.467, 3.499, 8.772], [2.524, 6.116, 3.491], [9.703, 2.215, 5.835], [10.706, 4.658, 6.781], [8.228, 5.099, 4.882], [0.179, 3.385, 3.852], [8.546, 6.954, 1.566], [4.582, 8.738, 10.46], [10.432, 0.79, 2.47], [4.741, 6.077, 1.562], [8.002, 5.161, 7.891], [8.613, 9.881, 7.207], [7.559, 7.428, 6.116], [4.706, 2.647, 5.959], [3.08, 3.439, 2.507]], "Ta": [[0.913, 6.087, 7.53], [4.215, 6.938, 3.308], [0.693, 5.826, 10.656], [6.506, 2.168, 9.944], [1.646, 4.436, 3.162], [4.415, 6.96, 10.685], [6.968, 9.219, 6.642], [7.827, 5.535, 0.554], [0.813, 10.578, 3.887], [6.256, 5.134, 8.588], [2.356, 10.479, 6.749], [9.295, 0.212, 1.046], [7.31, 9.1, 3.08], [0.838, 1.288, 9.24], [8.849, 1.457, 4.09], [0.677, 2.867, 5.915], [5.382, 1.092, 5.393], [10.088, 7.583, 2.533]]}}, "structure_relaxed_by_dft": {"cubic_cell_side_angstrom": 10.766, "positions_angstrom": {"Hf": [[3.658, 10.6, 10.072], [6.557, 5.916, 4.896], [4.105, 7.354, 7.079]], "Mg": [[9.025, 5.882, 6.273], [5.112, 4.008, 2.187], [10.268, 9.216, 6.358], [0.356, 9.09, 9.593], [1.912, 8.46, 1.256], [2.794, 1.651, 1.659], [4.217, 10.163, 2.732], [9.016, 3.728, 8.967], [8.121, 1.091, 6.994], [3.878, 4.388, 5.729], [6.101, 0.916, 1.708], [9.065, 4.281, 3.172]], "O": [[1.063, 2.409, 7.678], [5.383, 0.769, 9.389], [10.344, 2.577, 9.811], [9.549, 5.386, 10.644], [5.459, 5.512, 6.674], [2.066, 3.91, 5.1], [1.98, 9.598, 10.487], [1.3, 9.318, 5.456], [7.358, 4.152, 10.089], [2.427, 0.227, 3.009], [6.398, 6.425, 10.183], [7.62, 1.044, 0.322], [4.358, 7.448, 5.089], [6.293, 0.168, 6.815], [3.868, 10.644, 5.699], [9.857, 10.595, 4.784], [7.333, 1.642, 5.065], [4.912, 4.993, 3.999], [2.843, 8.774, 7.57], [8.987, 8.213, 3.917], [6.013, 9.57, 1.861], [2.531, 6.724, 0.12], [1.404, 1.088, 5.426], [2.094, 1.571, 10.607], [7.853, 2.157, 8.548], [5.742, 8.323, 7.675], [0.511, 10.391, 7.933], [10.314, 0.038, 10.431], [4.175, 0.436, 1.071], [4.364, 6.201, 8.86], [7.342, 4.685, 2.082], [2.815, 0.659, 8.337], [10.475, 7.219, 6.518], [0.171, 7.542, 0.715], [6.238, 7.247, 3.351], [1.081, 4.617, 1.243], [8.986, 9.416, 1.535], [6.596, 9.513, 4.64], [3.574, 8.335, 2.34], [5.17, 1.033, 3.458], [2.614, 5.955, 6.737], [7.895, 0.184, 2.938], [0.73, 8.775, 2.886], [8.78, 2.407, 2.449], [10.406, 5.828, 3.036], [0.516, 7.222, 8.991], [1.148, 4.861, 9.033], [5.631, 2.703, 0.811], [5.38, 3.541, 8.714], [2.424, 6.048, 3.403], [9.612, 2.133, 5.884], [10.605, 4.621, 6.73], [8.167, 4.886, 4.792], [0.024, 3.311, 3.873], [8.216, 7.206, 1.601], [4.552, 8.721, 10.34], [10.59, 0.727, 2.587], [4.748, 5.944, 1.512], [7.961, 5.153, 7.831], [8.581, 9.77, 7.164], [7.542, 7.296, 5.993], [4.719, 2.669, 5.884], [2.987, 3.369, 2.551]], "Ta": [[0.891, 6.077, 7.465], [4.17, 6.832, 3.284], [0.73, 5.82, 10.588], [6.418, 2.194, 9.851], [1.531, 4.369, 3.145], [4.394, 6.949, 10.627], [6.974, 9.113, 6.498], [7.774, 5.609, 0.576], [0.912, 10.445, 3.92], [6.206, 5.164, 8.524], [2.32, 10.452, 6.801], [9.218, 0.487, 1.184], [7.345, 8.923, 2.912], [0.784, 1.303, 9.321], [8.934, 1.412, 4.072], [0.629, 2.857, 5.94], [5.376, 1.096, 5.326], [10.005, 7.567, 2.483]]}}, "run_times": ["melt and quench on the learned potential PET-MAD-S 1.6, 6 runs (96 to 98 atoms): 4,816 to 7,177 s each on 4 vCPUs (AMD EPYC).", "r²SCAN+rVV10 relaxation in VASP, 6 runs (96 to 98 atoms): 279 to 1,272 s each on 16 vCPUs (AMD EPYC, Intel Xeon).", "r²SCAN response to a field in VASP, 4 runs (96 to 98 atoms): 953 to 1,826 s each on 16 vCPUs (AMD EPYC, Intel Xeon).", "r²SCAN+rVV10 force constants in VASP, 4 runs (96 to 98 atoms): 474 to 863 s each on 16 vCPUs (AMD EPYC, Intel Xeon).", "r²SCAN+rVV10 elastic constants in VASP, 6 runs (96 to 98 atoms): 735 to 1,141 s each on 16 vCPUs (AMD EPYC, Intel Xeon).", "HSE06 levels in VASP, 4 runs (96 to 98 atoms): 103 to 222 s each on 16 vCPUs (AMD EPYC).", "r²SCAN optical spectrum in VASP, 4 runs (96 to 98 atoms): 419 to 1,370 s each on 16 vCPUs (AMD EPYC, Intel Xeon)."]}